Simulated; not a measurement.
{"formula": "Ag2VF8", "space_group": "C2/m", "property": "plasma frequency and Fermi velocity", "method": {"name": "r²SCAN+rVV10", "program": "The DFT code and BoltzTraP2 26.3.1", "known_error": "In our tests on 28 metals, its plasma frequencies missed the measured ones by 13% in the median and were mostly too high, most of all in the magnets Fe and FeSn, at 1.7 and 2.6 times the measured."}, "notes": ["BoltzTraP2 interpolated the bands from 1107 irreducible k-points. The sums over the Fermi surface are at 300 K, without spin–orbit coupling. The plasma frequency is Drude's, unscreened. All electrons are taken to have one mean free path λ, which isn't calculated. Correlations that make electrons heavier are left out.", "These are the figures of the magnetic order that is given, and can change much with that order.", "The remaining notes are on the crystal's structure and ground state.", "Without a U, r²SCAN+rVV10 can turn an insulating oxide or halide with moments into a metal.", "r²SCAN+rVV10 can give a metal moments that are too large, or that the real one lacks, and can choose the wrong order."], "caution": "Some of these results are doubtful; see the notes after them.", "values": {"plasma_frequency_eV": 1.61, "rms_fermi_velocity_1e5_m_per_s": 3.38, "resistivity_times_mean_free_path_1e-16_ohm_m2": 63.9, "lowest_plasma_frequency_eV": 0.06, "highest_plasma_frequency_eV": 2.78, "resistivity_times_mean_free_path_along_best_axis_1e-16_ohm_m2": 21.5, "resistivity_times_mean_free_path_along_worst_axis_1e-16_ohm_m2": null, "spin_polarisation_of_current_percent": -100}, "structure": {"cell": {"a": 9.34, "b": 7.376, "c": 4.392, "beta": 105.76}, "sites": [["Ag", "4i", 0.3576, 0, 0.6768], ["V", "2a", 0, 0, 0], ["F", "4i", 0.1196, 0, 0.7487], ["F", "4i", 0.392, 0, 0.2007], ["F", "8j", 0.1145, 0.1713, 0.2353]], "relaxed_in": "r²SCAN+rVV10", "starting_structure": "a calculated one from the Alexandria database"}, "ground_state": {"method": "r²SCAN+rVV10", "program": "dft", "energy_above_hull_meV_per_atom": 41, "magnetic_order": "ferromagnetic", "kind_of_order_is_decided_in_this_method": false}, "notes_on_the_results": {"notes": ["The plasma frequency is 2.78 eV along c, 0.27 normal to the bc plane and 0.06 along b, with a root mean square of 1.61.", "The resistivity times λ is 21.5 × 10⁻¹⁶ Ω m² along c, 2200 normal to the bc plane and 42000 along b, with a harmonic mean of 63.9. A product of over 999 isn't given as a value, since it is only rough, and the k-mesh's noise can make it far too low.", "The mean plasma frequency is 0.00 eV for the majority spin and 1.61 eV for the minority spin, which add in squares. In these sums the two spins have 0.00 and 0.12 states per eV and atom. With one relaxation time, the current's spin polarisation is 100%, in favour of the minority spin.", "A plasma frequency under 0.2 eV may be mostly the k-mesh's noise.", "Its free electrons move almost only along one direction. Such a metal often opens a gap by a Peierls distortion, which needs a larger cell or less symmetry than the relaxation allows.", "The remaining notes are on the crystal's structure and ground state.", "The crystal's relaxation moved far from the starting structure.", "The magnetic order is undecided, since the lowest states are too close to rank with confidence."]}, "run_times": {"this_property": ["r²SCAN+rVV10 single point with band energies, 6 runs (11 atoms, 660 k-points, spin-polarised): from 20 s (bands at 156 k-points) to 31 s (bands at 320 k-points) on 16 vCPUs (AMD EPYC), summing to 2.8 min.", "BoltzTraP2, band interpolation and Boltzmann transport, 3 runs (11 atoms, 4 bands): from 3 s (156 irreducible k-points) to 6 s (1,107 irreducible k-points) on 4 vCPUs (AMD EPYC), summing to 12 s.", "Together these used 45 vCPU-minutes."]}}